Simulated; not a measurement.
{"molecule": "RhOBr2", "what": "The cross section and rate for the ionisation of dibromooxorhodium by electrons, with its polarisability, in the gas", "formula": "Br2ORh", "about": "Each species is calculated as one molecule in vacuum, in its lowest form found. Molecules are chosen to fill series, and some have never been made.", "series": ["The ions of MOBr2, in the gas", "The ions of Rh(O)X2, in the gas", "The ions of RhOBrₙ, in the gas"], "method": {"structure": "The lowest form found of the neutral, a doublet, from starts that the learned potential OrbMol-v2 proposed. It was relaxed in ωB97X-D3(BJ), in PySCF.", "cross_section": "The binary-encounter-Bethe (BEB) model of Kim and Rudd (Phys. Rev. A 50, 3954), a formula with no fitted constant, on the binding and kinetic energies of Hartree–Fock orbitals from PySCF 2.15.1. Those are in def2-TZVP. The level with the largest share (88%) of the orbital that ωB97X-D3(BJ)'s ion lacks is moved to ωB97M-V's vertical ionisation energy, as is any that lies above that, and the others keep Hartree–Fock's energies, which are often too deep. The rates depend strongly on those levels, so they're rougher than the peak. It's the total over all the ions that a collision gives, but leaves out excitation followed by autoionisation. Orbitals of like energies are listed together. Atoms beyond Ne have that basis uncontracted, and SBKJC core potentials, after Huo and Kim (Chem. Phys. Lett. 319, 576). Ionisation from those cores is left out.", "on_G₀W₀'s_levels": "The same sum, on ωB97X-D3(BJ)'s orbitals in that basis, with their binding energies from PySCF's G₀W₀ (density-fitted, by analytic continuation), and with no level moved. Each estimates a band of the photoelectron spectrum, without spin–orbit coupling, though beyond about 20 eV a real band often breaks up into satellites. Levels that DFT puts deeper than 40 eV only keep DFT's energies, and are marked so. A level's make-up is Löwdin's, in the free atoms' orbitals. Each spin has levels of its own, which only roughly stand for the ion's multiplets.", "dipole_and_polarisability": "ωB97M-V without its VV10 term, in PySCF, with all electrons in x2c-TZVPPall and diffuse functions. The polarisability is the electronic part alone, from the dipole in small static fields."}, "checks_against_measurements": ["On 1 measured peak cross section of a transition metal's compound, BEB on Hartree–Fock's levels is off by 0.30 Å² (2.0%), but that is too few to judge. BEB on G₀W₀'s levels is off by 9.7%.", "The rates, and the cross sections away from the peak, aren't checked.", "On 23 measured first photoelectron bands of transition metals' compounds (mostly closed shells), G₀W₀ is off by a mean of 0.25 eV (2.6%) and at most 0.7 eV, which passes the limit of 5% that was set beforehand. Their deeper levels aren't checked.", "On 16 measured polarisabilities (of hydrides, halides, three metallocenes and OsO4), ωB97M-V is off by a mean of 0.31 Å³ (3.6%), which passes the limit of 6% that was set beforehand, as do its trends. It had no case like this one, so this counts as unchecked."], "vertical_ionisation_energy_eV": {"ωB97M-V": 10.19, "PBE0-D3(BJ)": 9.88, "r²SCAN-D4": 9.58, "B2GP-PLYP-D3(BJ)": 9.8, "CCSD(T)": 9.93}, "Hartree–Fock_orbitals_[binding_eV,kinetic_eV,electrons]": [[11.0, 28.7, 1, "moved to the ionisation energy"], [11.1, 28.8, 1], [11.4, 35.7, 1], [11.5, 19.7, 2], [11.7, 25.8, 1], [11.8, 19.7, 1], [12.0, 31.8, 1], [12.5, 21.1, 1], [12.6, 25.7, 1], [13.1, 33.0, 1], [13.7, 35.5, 1], [15.3, 79.3, 1], [15.4, 57.0, 1], [15.7, 67.3, 3], [16.2, 60.2, 1], [17.4, 54.9, 1], [18.3, 70.3, 1], [19.0, 61.1, 1], [19.7, 72.1, 1], [21.7, 67.9, 1], [28.1, 14.6, 4], [34.9, 81.9, 1], [39.3, 87.8, 1], [68.6, 65.3, 5], [69.7, 64.5, 1], [106.4, 43.4, 2], [563.7, 794.6, 2]], "BEB_cross_section_Å²": {"12 eV": 0.287, "15 eV": 1.93, "20 eV": 4.83, "30 eV": 8.75, "50 eV": 11.9, "70 eV": 12.6, "100 eV": 12.3, "200 eV": 9.86, "500 eV": 5.87, "1000 eV": 3.59}, "its_peak": {"eV": 74, "Å²": 12.6}, "BEB_rate_coefficient_for_Maxwellian_electrons_m³_per_s": {"kT = 2 eV": {"value": 2.6e-16, "with_the_methods'_highest_and_lowest_ionisation_energies": [2.6e-16, 2.9e-16]}, "kT = 3 eV": {"value": 2.4e-15, "with_the_methods'_highest_and_lowest_ionisation_energies": [2.4e-15, 2.6e-15]}, "kT = 5 eV": {"value": 1.7e-14, "with_the_methods'_highest_and_lowest_ionisation_energies": [1.7e-14, 1.7e-14]}, "kT = 10 eV": {"value": 8.8e-14, "with_the_methods'_highest_and_lowest_ionisation_energies": [8.8e-14, 9e-14]}}, "on_G₀W₀'s_levels": {"G₀W₀_levels_[binding_eV,kinetic_eV,electrons,make-up]": [[10.0, 38.2, 1, "76% Br 4p, 24% Rh 4d"], [10.2, 37.0, 1, "78% Br 4p, 22% Rh 4d"], [10.3, 52.9, 1, "55% Br 4p, 27% Rh 4d"], [10.5, 50.0, 1, "47% Rh 4d, 37% Br 4p"], [10.7, 47.8, 1, "43% Rh 4d, 41% Br 4p"], [11.0, 21.2, 2, "95% Br 4p"], [11.5, 19.9, 1, "92% Br 4p"], [11.8, 24.3, 2, "84% Br 4p"], [12.0, 49.5, 1, "44% Br 4p, 29% O 2p"], [12.4, 36.7, 2, "62% Br 4p, 31% O 2p"], [12.7, 57.5, 1, "76% Rh 4d, 24% Br 4p"], [12.9, 59.2, 1, "78% Rh 4d, 22% Br 4p"], [13.6, 42.7, 1, "49% Br 4p, 44% Rh 4d"], [13.7, 46.2, 1, "50% Rh 4d, 43% Br 4p"], [14.4, 60.7, 1, "51% O 2p, 46% Rh 4d"], [15.5, 57.2, 1, "47% Rh 4d, 40% O 2p"], [15.9, 58.7, 1, "45% Rh 4d, 43% O 2p"], [16.1, 68.6, 2, "52% O 2p, 41% Rh 4d"], [16.4, 72.2, 1, "53% O 2p, 35% Rh 4d"], [24.4, 14.9, 4, "92% Br 4s"], [29.7, 84.6, 1, "83% O 2s"], [30.7, 86.3, 1, "85% O 2s"], [59.3, 65.8, 2, "100% Rh 4p", "DFT's"], [60.3, 65.7, 2, "99% Rh 4p", "DFT's"], [61.8, 64.9, 2, "97% Rh 4p", "DFT's"], [93.9, 44.0, 2, "98% Rh 4s", "DFT's"], [526.3, 793.9, 2, "100% O 1s", "DFT's"]], "BEB_cross_section_Å²": {"10 eV": 0.000843, "12 eV": 0.602, "15 eV": 2.71, "20 eV": 6.17, "30 eV": 10.6, "50 eV": 14.1, "70 eV": 14.7, "100 eV": 14.3, "200 eV": 11.4, "500 eV": 6.76, "1000 eV": 4.11}, "its_peak": {"eV": 72, "Å²": 14.8}, "BEB_rate_coefficient_for_Maxwellian_electrons_m³_per_s": {"kT = 2 eV": 3.9e-16, "kT = 3 eV": 3.4e-15, "kT = 5 eV": 2.2e-14, "kT = 10 eV": 1.1e-13}, "agreement": "Its first level, at 9.98 eV, is 2% below ωB97M-V's vertical ionisation energy without its spin–orbit shift. Its peak is 17% above that on Hartree–Fock's levels, and its rate at kT = 3 eV is 38% above theirs."}, "in_ωB97M-V": {"dipole_moment_D": 0.28, "mean_polarisability_Å³": 13.0}, "atoms_in_ωB97X-D3(BJ)_Å": "Rh 0.000 0.000 0.000; O -1.007 -0.861 -0.937; Br -0.536 0.724 2.132; Br 2.129 0.632 -0.650", "run_times": ["ωB97X-D3(BJ) relaxations of a neutral species, with its vibrations, and its single points in four functionals and with spin–orbit coupling, and its ions at that structure, its Hartree–Fock orbitals and its dipole in small fields, in PySCF (4 atoms): 2,553 s on 4 vCPUs (AMD EPYC).", "ωB97X-D3(BJ) single points of a neutral and its cation, with the neutral's Hartree–Fock orbitals and G0W0 levels, in PySCF (4 atoms): 147 s on 4 vCPUs (AMD EPYC)."]}